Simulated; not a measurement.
{"formula": "C11H10CdN2O5", "space_group": "P-1", "property": "band gap", "method": {"name": "HSE06, without phonons or spin–orbit coupling, but for the values that name the coupling", "program": "dft"}, "notes": ["Coordinates of k are in the reciprocal axes of the conventional cell."], "structure": {"cell": {"a": 8.026, "b": 8.144, "c": 10.204, "alpha": 65.09, "beta": 68.54, "gamma": 78.32}, "sites": [["N", "2i", 0.1017, 0.0602, 0.1484], ["N", "2i", 0.1555, 0.0479, 0.6873], ["H", "2i", 0.0402, 0.1055, 0.8879], ["H", "2i", 0.0285, 0.4872, 0.1871], ["H", "2i", 0.1581, 0.1908, 0.2705], ["H", "2i", 0.1692, 0.9384, 0.5253], ["H", "2i", 0.1714, 0.5513, 0.909], ["H", "2i", 0.1663, 0.5837, 0.3192], ["H", "2i", 0.2106, 0.0933, 0.0507], ["H", "2i", 0.2865, 0.5549, 0.4932], ["H", "2i", 0.2965, 0.5005, 0.6516], ["H", "2i", 0.4267, 0.166, 0.1023], ["Cd", "2i", 0.412, 0.1809, 0.5934], ["C", "2i", 0.0341, 0.0384, 0.819], ["C", "2i", 0.0657, 0.1156, 0.2662], ["C", "2i", 0.095, 0.9515, 0.6325], ["C", "2i", 0.1509, 0.5585, 0.1232], ["C", "2i", 0.2288, 0.5963, 0.9684], ["C", "2i", 0.2287, 0.6131, 0.1985], ["C", "2i", 0.3812, 0.6971, 0.8867], ["C", "2i", 0.3845, 0.7088, 0.1187], ["C", "2i", 0.4572, 0.7535, 0.9623], ["C", "2i", 0.4618, 0.7469, 0.7194], ["C", "2i", 0.4713, 0.7643, 0.1995], ["O", "2i", 0.2514, 0.4585, 0.595], ["O", "2i", 0.3753, 0.1742, 0.8666], ["O", "2i", 0.3843, 0.7465, 0.3369], ["O", "2i", 0.4314, 0.6543, 0.6583], ["O", "2i", 0.4407, 0.1182, 0.3589]], "relaxed_in": "r²SCAN+rVV10", "starting_structure": "a measured one from the Crystallography Open Database"}, "values": {"band_gap_eV": 4.15, "gap_type": "direct", "valence_top_at": "zone-boundary point k = (0.5, 0.5, 0.5)", "conduction_bottom_at": "zone-boundary point k = (0.5, 0.5, 0.5)", "least_direct_gap_eV": 4.15, "band_gap_with_spin_orbit_eV": 4.15}, "ground_state": {"method": "r²SCAN+rVV10", "program": "dft", "energy_above_hull_meV_per_atom": 155, "band_gap_eV": 3.32, "magnetic_order": "none"}, "notes_on_the_results": {"notes": ["Spin–orbit coupling doesn't change the gap in r²SCAN on this structure, and so is taken not to change HSE06's.", "The remaining notes are on the crystal's structure and ground state.", "Its volume ends 6% smaller than in the measured structure from which it began. The calculation leaves out thermal and zero-point expansion."], "on_the_method": {"known_error": "In our tests on crystals other than halides to which it gave 4 to 6 eV, HSE06 missed 14 measured band gaps by 0.4 eV on average, nearly always too narrow, and 28 edges of absorption by as much, either way."}}, "run_times": {"this_property": ["HSE06 single point with band energies (58 atoms, 12 k-points, bands at 6 k-points): 44 s on 16 vCPUs (AMD EPYC).", "r²SCAN single point, 2 runs (58 atoms): 12 s (18 k-points) and 28 s (80 k-points) on 16 vCPUs (AMD EPYC).", "r²SCAN single point with band energies, 3 runs (58 atoms, 18 k-points): from 11 s (bands at 15 k-points) to 26 s (bands at 96 k-points) on 16 vCPUs (AMD EPYC), summing to 56 s.", "r²SCAN+SOC single point with band energies (58 atoms, 18 k-points, with a search for the band edges over many further k-points): 33 s on 16 vCPUs (AMD EPYC).", "Together these used 46 vCPU-minutes.", "Of these, the runs added for a study of the band edges with spin–orbit coupling (methods run: r²SCAN, r²SCAN+SOC) used 34 vCPU-minutes.", "A calculation may also rest on runs that weren't added for it."]}}